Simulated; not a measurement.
{"formula": "Cs2LiAlAs2", "space_group": "Ibam", "property": "relaxed structure and formation energy", "method": {"name": "r²SCAN+rVV10", "program": "dft"}, "notes": ["A learned potential took the relaxation's first steps, and DFT finished it. No distortion of lower symmetry was looked for, except any that an order of spins or orbitals brings, so the crystal may be unstable against one.", "The hull is built from a list of measured and predicted phases of these elements, in the same method. Most of those were relaxed by a learned potential and then loosely by DFT, which in a few left the potential's cell as it was.", "The formation energy is relative to bcc Cs, bcc Li, fcc Al and grey As.", "Our list of phases has no other structure of this formula, so none was compared.", "The gap in r²SCAN+rVV10 is typically 20 to 30% too narrow, by our tests."], "values": {"formation_energy_eV_per_atom": -0.802, "energy_above_hull_meV_per_atom": 0, "cohesive_energy_eV_per_atom": 2.98, "band_gap_eV": 1.71, "gap_is_direct": false, "least_direct_gap_eV": 1.85, "density_g_per_cm3": 4.37, "volume_Å3_per_atom": 28.45, "magnetic_order": "none", "dimensions_of_bonding": 3, "is_polar": false, "nearest_neighbours_Å": {"Al–As": 2.52, "Li–As": 2.75, "Cs–As": 3.57}, "neighbours": {"Cs": "5 As (3 at 3.57, 1 at 3.62 and 1 at 4.06 Å), 2 Li at 3.63 Å, 2 Al at 3.76 Å and 4 Cs (2 at 4.04 and 2 at 4.07 Å) [1 more As at 4.26 Å]", "Li": "4 As at 2.75 Å, 2 Li at 3.18 Å and 2 Al at 3.23 Å [LiAs₄ tetrahedron, angles 98 to 122°]", "Al": "4 As at 2.52 Å, 2 Al at 3.18 Å and 2 Li at 3.23 Å [AlAs₄ tetrahedron, angles 102 to 116°]", "As": "2 Al at 2.52 Å, 2 Li at 2.75 Å and 5 Cs (3 at 3.57, 1 at 3.62 and 1 at 4.06 Å)"}, "lowest_mixture_of_other_formulas": [{"formula": "Cs3Al2As3", "space_group": "P2_1/m", "share_of_atoms": 0.593, "formation_energy_eV_per_atom": -0.755, "structure_is_by_analogy": true}, {"formula": "Li3As", "space_group": "P6_3/mmc", "share_of_atoms": 0.222, "formation_energy_eV_per_atom": -0.815, "structure_is_from": "the Materials Project"}, {"formula": "Cs6AlAs3", "space_group": "P2_1/m", "share_of_atoms": 0.185, "formation_energy_eV_per_atom": -0.64, "structure_is_by_analogy": true}], "energy_above_that_mixture_meV_per_atom": -55}, "structure": {"cell": {"a": 6.459, "b": 16.613, "c": 6.363}, "sites": [["Cs", "8j", 0.2253, 0.1754, 0], ["Li", "4a", 0, 0, 0.25], ["Al", "4b", 0.5, 0, 0.25], ["As", "8j", 0.2211, 0.4198, 0]], "relaxed_in": "r²SCAN+rVV10", "before_relaxation": {"source": "a calculated one, made by putting other elements into a structure from the Materials Project or the Crystallography Open Database and relaxing it with the learned potential PET-OMat", "space_group": "Ibam", "cell": {"a": 6.559, "b": 17.145, "c": 6.457}, "sites": [["Cs", "8j", 0.2296, 0.1696, 0], ["Li", "4a", 0, 0, 0.25], ["Al", "4b", 0.5, 0, 0.25], ["As", "8j", 0.2207, 0.4216, 0]]}}, "notes_on_the_results": {"notes": ["Through its 4 As, Li shares edges with 2 Li and 2 Al, and corners with 4 Al. Through its 4 As, Al shares edges with 2 Li and 2 Al, and corners with 4 Li. That count leaves out Cs.", "The crystal's strongest bonds, judged by their lengths, formed layers before its relaxation, and now form a three-dimensional network. A bond that joins them, Cs–As, has shortened from 4.32 to 4.06 Å.", "The relaxed crystal is itself among the listed phases, one from OQMD.", "No moments survive from a start with parallel spins.", "The band gap is indirect, from a point near k = (0.57, 0, 0) to Γ. The least direct gap lies at Γ. Here k is in the reciprocal axes of the conventional cell."], "on_the_method": {"known_error": "On compounds with a large volume per atom in our tests, it missed measured formation enthalpies by 0.06 eV per atom and volumes by 1.7% on average. Its competing phases and elements may have used any of our builds. Put on one zero, their energies agreed within 0.13 meV per atom in nine of ten, but about one magnetic run in fifty ended in another state."}}, "run_times": {"relaxation_and_ground_state": ["The learned potential PET-MAD, first guess at the structure, which DFT may not use (12 atoms): 14 s on 4 vCPUs (AMD EPYC).", "r²SCAN+rVV10 single point, 2 runs (12 atoms): 9 s (32 k-points, spin-polarised) and 16 s (120 k-points) on 4 vCPUs (AMD EPYC).", "r²SCAN+rVV10 relaxation (12 atoms, 32 k-points, 6 steps): 6 s on 16 vCPUs (Intel Xeon).", "r²SCAN+rVV10 single point with band energies (12 atoms, 32 k-points, bands at 61 k-points): 9 s on 16 vCPUs (Intel Xeon).", "r²SCAN+rVV10 single point with band energies (12 atoms, 32 k-points, bands at 11 k-points): 11 s on 4 vCPUs (Intel Xeon).", "Together these used 7.3 vCPU-minutes."]}}